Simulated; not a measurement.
{"formula": "TiRu", "space_group": "Pm-3m", "property": "Bader charges", "method": {"name": "r²SCAN, with Bader's analysis of the density", "program": "our DFT code", "known_error": "In our tests on over 100 crystals, our DFT code's and VASP's mean charges of an element differed by 0.01 e in the median, and by about 0.3 e at most, in perchlorates, where our DFT code's match a calculation with all the electrons."}, "notes": ["A Bader charge is not an oxidation state: in a salt it's usually smaller, and in an alloy it also counts how the atoms share the space.", "Our own script averages the atoms' charges, and gives any maximum of the density on a bond between two like atoms of a non-metal or metalloid to those atoms.", "Electrons between the atoms, as in an electride, count as an atom's unless the density has a maximum there."], "values": {"mean_charges_e": {"Ti": 1.45, "Ru": -1.45}, "mean_basin_volumes_Å3": {"Ti": 9.1, "Ru": 19.7}}, "structure": {"cell": {"a": 3.066}, "sites": [["Ti", "1a", 0, 0, 0], ["Ru", "1b", 0.5, 0.5, 0.5]], "relaxed_in": "r²SCAN", "starting_structure": "a measured one from the Crystallography Open Database"}, "ground_state": {"method": "r²SCAN", "program": "our DFT code", "energy_above_hull_meV_per_atom": 0, "magnetic_order": "none"}, "run_times": {"this_property": ["Our DFT code, r²SCAN single point with Bader charges (2 atoms, 6,750 k-points): 4 s on 4 vCPUs (Intel Xeon)."]}}